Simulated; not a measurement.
{"formula": "TlPbPuBr6", "space_group": "P-31c", "property": "magnetic ordering temperature, exchange couplings and magnons", "method": {"name": "r²SCAN+U (U = 1 eV on Pu) fit to collinear orders' energies, with a classical Monte Carlo", "program": "The DFT code and UppASD 6.0.2", "known_error": "Our tests had too few crystals with such spins to give its error."}, "notes": ["These values belong to the calculated collinear order, which may well not be the real one, and another order would have others.", "The couplings are from the energies of collinear orders, with the relaxed crystal held. 9 runs were made, in cells of up to 36 atoms. The k-meshes have 9 to 18 points. The order's distortion, which is averaged out of the structure, is left out of these runs too. It lowers the calculated order, so the model can understate that order's stability and its ordering temperature.", "The remaining notes are on the crystal's structure and ground state.", "With spin–orbit coupling a gap in r²SCAN+U is usually too narrow, so it needn't be nearer the real one than the gap without.", "r²SCAN+U can choose the wrong magnetic order, or give one to a crystal that really has none."], "caution": "Some of these results are doubtful; see the notes after them.", "structure": {"cell": {"a": 7.694, "c": 13.909}, "sites": [["Tl", "2b", 0, 0, 0], ["Pb", "2c", "1/3", "2/3", 0.25], ["Pu", "2d", "2/3", "1/3", 0.25], ["Br", "12i", 0.0141, 0.3702, 0.631]], "relaxed_in": "r²SCAN+U (U = 1 eV on Pu)", "starting_structure": "a calculated one from the Alexandria database"}, "values": {"curie_temperature_K": null}, "ground_state": {"method": "r²SCAN+U", "program": "dft", "energy_above_hull_meV_per_atom": 20, "magnetic_order": "ferromagnetic", "kind_of_order_is_decided_in_this_method": false}, "notes_on_the_results": {"notes": ["The fit is too poor for any of the figures below to be given as a value. Such a misfit comes from couplings of more than two spins, from orbitals that are filled differently in different orders, or from longer couplings than could be fitted.", "They are fitted to E = −Σ J e·e over pairs of unit vectors, so a positive J favours parallel spins. There are 2 couplings, out to 8.3 Å, which take in those of longer bonds. The fit misses the energies by 0.01 meV per spin, where those energies span 0.04 meV per spin. The spins are Pu 5.0 μB, by the orders' net moments. Spin–orbit coupling is left out, and the functional describes the f moments of Pu badly, so what follows may be far from the truth.", "No coupling reaches 0.01 meV, so its spins are as good as free, and there are no values.", "The remaining notes are on the crystal's structure and ground state.", "The ground state's moments on plutonium are the spins alone, without the orbital moments that spin–orbit coupling brings. The real moments on plutonium, and their order, may be quite different, or they may vanish.", "The magnetic order is undecided, since the lowest states are too close to rank with confidence. The spins lie 7.7 Å or more apart and hardly couple, so they would be paramagnetic at all but the lowest temperatures.", "The gap depends on the order: in r²SCAN+U and on the same k-points, another state, with opposed spins and no net moment, has a gap that is 0.07 eV wider.", "An order of the f orbitals shifts atoms by up to 0.02 Å, which is averaged out in the structure that is given."]}, "run_times": {"this_property": ["r²SCAN+U single point, 2 runs (18 atoms, 18 k-points, spin-polarised): 2.8 to 2.9 min each on 4 vCPUs (Intel Xeon).", "r²SCAN+U single point, 7 runs (36 atoms, spin-polarised): from 59 s to 3.1 min (both of those: 12 k-points) on 16 vCPUs (Intel Xeon), summing to 10 min.", "Together these used 3.1 vCPU-hours."]}}